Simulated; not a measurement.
{"material": "amorphous Ti₀.₆Sc₀.₄O₁.₈ on monolayer WS₂", "family": "amorphous insulators on monolayer channels", "design": {"channel": "WS2", "host": "Ti", "guest": "Sc", "share": 0.4, "nitrogen": 0}, "what": "band alignment of amorphous Ti₀.₆Sc₀.₄O₁.₈ and monolayer WS₂, as the mean of 16 stacks", "method": "A stack is periodic, with one perfect trigonal prismatic sheet of 12 formula units between the two faces of a film of the insulator. The film was melted and quenched alone by the learned potential PET-MAD, with every mass set to 25 u, and four hydrogens on each face, which extra anions balance (two H₂O in an oxide). Restraints kept it within 21 Å, the anions apart, and each hydrogen on an anion near its face. That potential, with D3's dispersion, laid the sheet on the film and set the stack's height. Then r²SCAN+rVV10 relaxed its atoms for up to about eight steps at Γ, and r²SCAN at one other k-point lined up the sheet and the film's middle by the potentials at their atoms. The insulator's edges are medians over 6 cells of the glass alone, which PET-MAD quenched and r²SCAN relaxed. They are from PBE0 with 1/ε∞ of exact exchange, in one snapshot of PET-MAD's zero-point and 300 K vibrations. The sheet is cut from the 2H crystal, as r²SCAN+rVV10 relaxes that. Its edges are the free sheet's in HSE06, each moved as spin–orbit coupling moves r²SCAN's. The code is our DFT code, but for the crystal, the spin–orbit shifts and the glass's ε∞, which are VASP's. The optical permittivity is from r²SCAN in VASP.", "check_against_measurements": {"summary": "This method failed its check, against 20 barriers for holes by photoemission on MoS₂ and WS₂ of one or more layers. A change of insulator was 1.31 eV off (root mean square), where 0.5 was allowed and predicting no change gives 1.28. The values were 1.0 eV off, and the worst, one each of TiO₂ and ZnO, 2.5 eV. Three changes of channel on silica were 0.95 eV off, against 0.57. Six conduction edges by internal photoemission were from 0.4 eV too low to 1.4 eV too high. These figures are from before hydrogen was tethered to the anions in the melt. The channel's gap, which the barrier for electrons subtracts, is unchecked, as are the density, the permittivity and the bonds.", "properties": {}}, "caveats": ["The barriers rest on the dipoles of the film's faces, which the potential and the assumed amount of hydrogen set, and the standard errors leave that out. The potential feels no long-range field, and nothing keeps a film unpolarised. So a stack's barriers are for the film's middle, between faces whose own can differ by 2 eV. An insulator that is grown on a sheet may meet it quite differently, and its screening of the sheet's gap isn't included.", "A stack has a gap if r²SCAN gives it over 0.3 eV at its one k-point. The others are averaged in, and the mean is unsound if they are the majority.", "By our own rule, a cell is partly crystallised if its cations' strongest Bragg peak is over half a perfect crystal's. Glassy ones have 0.15 to 0.4 of it, and some lie between.", "The hybrid's gaps of these glasses can miss those of real films by about 2 eV either way. Silica's is 9.9 eV against a measured 8.9 (Afanas'ev and Stesmans, 2000).", "The quick quench leaves defects in some films, such as molecules of water, or silicon with under four anions."], "percent_of_stacks_with_a_gap": 100.0, "channel_gap_ev": 2.09, "values": {"electron_barrier_ev": 0.622, "hole_barrier_ev": 2.236, "insulator_gap_ev": 4.948, "density_g_cm3": 3.397, "optical_permittivity": 4.338}, "standard_errors_of_sampling": {"electron_barrier_ev": 0.084, "hole_barrier_ev": 0.087, "insulator_gap_ev": 0.106, "density_g_cm3": 0.076, "optical_permittivity": 0.107}, "standard_deviation_between_stacks_ev": 0.246, "with_the_glass_edges_from": {"r2scan": {"electron_barrier_ev": -0.076, "hole_barrier_ev": 1.444}, "hse06": {"electron_barrier_ev": 0.449, "hole_barrier_ev": 2.095}, "dielectric_dependent_pbe0_at_rest": {"electron_barrier_ev": 0.762, "hole_barrier_ev": 2.364}}, "partly_crystallised_but_counted_with_the_rest": {"stacks": "0 of 16", "cells_of_the_glass": "0 of 6"}, "estimate_for_four_sheets": {"how": "No such stack was calculated. Four free sheets' edges are placed by the potentials at their outermost sheet's atoms, in the monolayer's line-up. They are from a 6×6 k-mesh, which can widen the gap by about 0.1 eV.", "electron_barrier_ev": 0.657, "hole_barrier_ev": 2.617, "channel_gap_ev": 1.674}, "definitions": "The barrier for holes is the channel's valence edge less the insulator's, and that for electrons is the insulator's conduction edge less the channel's. By our own rule, the glass's valence edge passes over one filled level for every 20 anions, which in oxides usually puts it 0.2 to 0.7 eV under the highest, and with nitrogen can put it further. Its conduction edge passes over up to as many empty levels that are spread over fewer than ten atoms.", "run_times": ["r²SCAN and HSE06 on the channel in our DFT code, 2 runs (3 to 12 atoms): 22 to 28 s each on 16 vCPUs (AMD EPYC, Intel Xeon).", "melt, quench and vibrations of the glass with PET-MAD, 6 runs (112 atoms): 1,436 to 2,249 s each on 4 vCPUs (AMD EPYC, Intel Xeon).", "r²SCAN relaxation of the glass in our DFT code, 6 runs (112 atoms): 162 to 376 s each on 16 vCPUs (AMD EPYC, Intel Xeon).", "levels of the glass in our DFT code, once with HSE06 and twice with dielectric-dependent PBE0, 6 runs (112 atoms): 349 to 673 s each on 16 vCPUs (AMD EPYC, Intel Xeon).", "melt and quench of the film with PET-MAD, 16 runs (124 atoms): 1,989 to 2,573 s each on 4 vCPUs (AMD EPYC).", "relaxation of the sheet on the film with PET-MAD and D3, 16 runs (160 atoms): 402 to 742 s each on 4 vCPUs (AMD EPYC).", "r²SCAN+rVV10 relaxation of the stack in our DFT code, 16 runs (160 atoms): 51 to 169 s each on 16 vCPUs (AMD EPYC, Intel Xeon)."]}